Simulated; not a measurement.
{"formula": "ZrTa2Co9", "space_group": "R-3m", "property": "magnetic ground state among collinear orders", "method": {"name": "r²SCAN", "program": "dft", "known_error": "On metals of V to Ni other than oxides and halides in our tests, it told rightly whether a magnet has a net moment or is an antiferromagnet in 82 of 96, made strong magnets' net moments 14% too large on average, and gave moments to 13 of 22 that have no magnetic order. Its competing phases and elements may have used any of our builds. Put on one zero, their energies agreed within 0.13 meV per atom in nine of ten, but about one magnetic run in fifty ended in another state."}, "notes": ["The moments are spins alone, and a site's is that within a sphere whose radius is about 0.4 of its atom's shortest bond.", "A label such as Co1 counts that element's sites, in the structure's order.", "The values with spin–orbit coupling rest on a further run, with no atom moved and the spins started along c. All the others leave it out.", "Moments that are too large can reverse the polarisation's sign, as they do in iron.", "r²SCAN puts the magnetic metals Cr, Fe and Co too low in energy beside many of their compounds, so one that has been made can seem unstable, most of all where that element is among its competing phases.", "In our tests r²SCAN made most magnetic metals' net moments too large, a few by over half. A weak moment can be several times too large, and even a large one may not be real."], "caution": "Some of these results are doubtful; see the notes after them.", "structure": {"cell": {"a": 4.757, "c": 23.43}, "sites": [["Zr", "3a", 0, 0, 0], ["Ta", "6c", 0, 0, 0.1429], ["Co", "3b", 0, 0, 0.5], ["Co", "6c", 0, 0, 0.3342], ["Co", "18h", 0.1651, 0.8349, 0.2488]], "relaxed_in": "r²SCAN", "starting_structure": "a calculated one from the Alexandria database"}, "values": {"magnetic_order": "ferromagnetic", "kind_of_order_is_decided_in_this_method": true, "net_moment_μB_per_formula_unit": 13.2, "magnetisation_T": 1.0, "site_moments_μB": {"Zr": -0.39, "Co1": 1.7, "Co2": 1.69, "Co3": 1.65}, "spin_polarisation_at_fermi_level_percent": -37, "with_spin_orbit": {"sizes_of_spin_moments_μB": {"Zr": 0.38, "Co": 1.66}, "net_spin_moment_μB_per_formula_unit": 13.13}, "without_it_on_the_same_k_points": {"sizes_of_spin_moments_μB": {"Zr": 0.39, "Co": 1.66}, "net_spin_moment_μB_per_formula_unit": 13.13}, "list_of_orders": [{"order": "parallel spins", "energy_meV_per_magnetic_atom": 0}, {"order": "spins opposed in half of the Co1–Co3 pairs at 2.37 Å, none of the Co2–Co3 pairs at 2.40 Å and none at 2.42 Å", "energy_meV_per_magnetic_atom": 7.6}, {"order": "spins opposed in all of the Co1–Co3 pairs at 2.37 Å, none of the Co2–Co3 pairs at 2.40 Å and none at 2.42 Å", "energy_meV_per_magnetic_atom": 24}]}, "ground_state": {"method": "r²SCAN", "program": "dft", "energy_above_hull_meV_per_atom": 57}, "notes_on_the_results": {"notes": ["By their coarse meshes of k-points, the list's energies can be several meV off.", "The polarisation is averaged over about 0.1 eV, and is negative since it favours the minority spin.", "The opposed moments on Zr are too small to count in the order's name, and over 0.5 μB they would make it ferrimagnetic.", "This is the lowest state found from 16 collinear starts. The list's distances and energies, per Co, are from rougher runs with fewer k-points, on the structure relaxed from parallel spins. With the two compared states relaxed and with the full k-points, the best other state lies 4.6 meV per Co higher. The list leaves out further states, from +44 up."]}}